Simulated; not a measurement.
{"formula": "MoGaGe", "space_group": "Fdd2", "property": "Bader charges", "method": {"name": "r²SCAN, with Bader's analysis of the density", "program": "our DFT code", "known_error": "In our tests on over 100 crystals, our DFT code's and VASP's mean charges of an element differed by 0.01 e in the median, and by about 0.3 e at most, in perchlorates, where our DFT code's match a calculation with all the electrons."}, "notes": ["A Bader charge is not an oxidation state: in a salt it's usually smaller, and in an alloy it also counts how the atoms share the space.", "Our own script averages the atoms' charges, and gives any maximum of the density on a bond between two like atoms of a non-metal or metalloid to those atoms.", "Electrons between the atoms, as in an electride, count as an atom's unless the density has a maximum there."], "caution": "The crystal's structure or ground state is in some doubt; see the notes after the results.", "values": {"mean_charges_e": {"Mo": 0.31, "Ga": 0.06, "Ge": -0.37}, "mean_basin_volumes_Å3": {"Mo": 15.8, "Ga": 13.4, "Ge": 15.9}}, "structure": {"cell": {"a": 4.863, "b": 8.78, "c": 8.46}, "sites": [["Mo", "8a", 0, 0, 0], ["Ga", "8a", 0, 0, 0.3356], ["Ge", "8a", 0, 0, 0.6622]], "relaxed_in": "r²SCAN", "starting_structure": "a calculated one from the Alexandria database"}, "ground_state": {"method": "r²SCAN", "program": "our DFT code", "energy_above_hull_meV_per_atom": 31, "magnetic_order": "none"}, "notes_on_the_results": {"notes": ["The remaining notes are on the crystal's structure and ground state.", "Another structure of this formula, one built by analogy with a form of MoAlGe, in space group P3_212, lies 11 meV per atom below the crystal."]}, "run_times": {"this_property": ["Our DFT code, r²SCAN single point with Bader charges (6 atoms, 10×10×10 k-mesh): 63 s on 4 vCPUs (Intel Xeon)."]}}